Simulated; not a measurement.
{"formula": "Zr2V3Ni", "space_group": "P6_3/mmc", "property": "Bader charges", "method": {"name": "r²SCAN, with Bader's analysis of the density", "program": "our DFT code", "known_error": "In our tests on over 100 crystals, our DFT code's and VASP's mean charges of an element differed by 0.01 e in the median, and by about 0.3 e at most, in perchlorates, where our DFT code's match a calculation with all the electrons."}, "notes": ["A Bader charge is not an oxidation state: in a salt it's usually smaller, and in an alloy it also counts how the atoms share the space.", "Our own script averages the atoms' charges, and gives any maximum of the density on a bond between two like atoms of a non-metal or metalloid to those atoms.", "Electrons between the atoms, as in an electride, count as an atom's unless the density has a maximum there."], "caution": "The crystal's structure or ground state is in some doubt; see the notes after the results.", "structure": {"cell": {"a": 5.07, "c": 8.585}, "sites": [["Zr", "4f", "1/3", "2/3", 0.058], ["V", "6h", 0.8304, 0.6608, 0.25], ["Ni", "2a", 0, 0, 0]], "relaxed_in": "r²SCAN", "starting_structure": "a calculated one, made by putting other elements into a structure from the Materials Project or the Crystallography Open Database and relaxing it with the learned potential PET-OMat"}, "values": {"mean_charges_e": {"Zr": 1.16, "V": -0.22, "Ni": -1.67}, "mean_basin_volumes_Å3": {"Zr": 15.4, "V": 15.3, "Ni": 18.7}}, "ground_state": {"method": "r²SCAN", "program": "our DFT code", "energy_above_hull_meV_per_atom": 27, "magnetic_order": "antiferromagnetic"}, "notes_on_the_results": {"notes": ["The remaining notes are on the crystal's structure and ground state.", "DFT often gives a metal weak moments that the real one lacks, so this one's may not be real.", "In its magnetic order, a distortion strains the crystal by up to 0.3%, which is averaged out in the structure that is given."]}, "run_times": {"this_property": ["Our DFT code, r²SCAN single point with Bader charges (24 atoms, 300 k-points, spin-polarised): 2.3 min on 16 vCPUs (AMD EPYC)."]}}